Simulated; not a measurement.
{"series": "Loss of hfac from MCl3(hfac) as a radical, in the gas", "what_changes": "the central atom, M", "about": "These values are gathered from the members' own records, and the series may have further members that aren't given here. A pair of members is compared in the methods that have both. The methods disagree on it if two put it in opposite orders, each by more than any stated margin, and it's otherwise too close to tell if one is within that margin. Signs are counted likewise. A percentage is null where the mean size is within the margin. Agreement between methods doesn't show that they're right.", "quantities": [{"quantity": "the reaction's enthalpy at 298 K, in kJ/mol", "methods_and_checks": [{"for": ["TiCl3(hfac)", "ZrCl3(hfac)"], "about": "Single points, in Gaussian bases, on PBE0-D3(BJ) structures, with shared vibrational and spin–orbit terms. CCSD(T) is in a triple-zeta basis, with MP2's correction to quadruple zeta. A member may never have been made. The check that follows covers only the members that are marked as within it. On 30 measured transition metals' bond enthalpies (nearly all to F, Cl or methyl, and none of them to Zr or Hf), ωB97M-V is off by a mean of 18 kJ/mol (4.8%), and passes the marks that were set beforehand."}, {"for": ["SiCl3(hfac)", "GeCl3(hfac)", "SnCl3(hfac)"], "about": "Single points, in Gaussian bases, on PBE0-D3(BJ) structures, with shared vibrational and spin–orbit terms. CCSD(T) is in a triple-zeta basis, with MP2's correction to quadruple zeta. A member may never have been made. The check that follows covers only the members that are marked as within it. On 36 measured main-group bond enthalpies (nearly all to H, halogens or alkyls, and none of them to Ga or In), ωB97M-V is off by a mean of 10 kJ/mol (3.1%), and passes the marks that were set beforehand."}], "members": [{"member": "TiCl3(hfac)", "note": "ωB97M-V's reaction energy is 36 kJ/mol below CCSD(T)'s 385 (both electronic), so the main value is unsure.", "ωB97M-V": 338.5, "PBE0-D3(BJ)": 354.9, "r²SCAN-D4": 387.9, "ωB97M(2)": 371.3, "CCSD(T)": 374.5}, {"member": "ZrCl3(hfac)", "ωB97M-V": 489.0, "PBE0-D3(BJ)": 484.0, "r²SCAN-D4": 488.6, "ωB97M(2)": 494.7, "CCSD(T)": 493.1}, {"member": "SiCl3(hfac)", "ωB97M-V": 415.8, "PBE0-D3(BJ)": 386.8, "r²SCAN-D4": 379.6, "ωB97M(2)": 417.2, "CCSD(T)": 417.2}, {"member": "GeCl3(hfac)", "ωB97M-V": 286.1, "PBE0-D3(BJ)": 272.4, "r²SCAN-D4": 265.5, "ωB97M(2)": 300.1, "CCSD(T)": 299.7}, {"member": "SnCl3(hfac)", "ωB97M-V": 294.5, "PBE0-D3(BJ)": 283.4, "r²SCAN-D4": 285.8, "ωB97M(2)": 305.7, "CCSD(T)": 298.4}], "agreement": {"margin": 4.0, "all methods": {"on_each_member's_sign": {"agree": 5, "disagree": 0}, "on_each_pair's_order": {"agree": 8, "disagree": 1, "too_close_to_tell": 1}}, "PBE0-D3(BJ) against ωB97M-V": {"on_each_member's_sign": {"agree": 5, "disagree": 0}, "on_each_pair's_order": {"agree": 10, "disagree": 0}, "mean_difference": -8.48, "mean_absolute_difference_as_percent_of_the_mean_size": 4.1, "mean_absolute_difference_in_changes_between_members_as_percent_of_their_mean_size": 18.9}, "r²SCAN-D4 against ωB97M-V": {"on_each_member's_sign": {"agree": 5, "disagree": 0}, "on_each_pair's_order": {"agree": 9, "disagree": 1}, "mean_difference": -3.3, "mean_absolute_difference_as_percent_of_the_mean_size": 6.3, "mean_absolute_difference_in_changes_between_members_as_percent_of_their_mean_size": 36.3}, "ωB97M(2) against ωB97M-V": {"on_each_member's_sign": {"agree": 5, "disagree": 0}, "on_each_pair's_order": {"agree": 10, "disagree": 0}, "mean_difference": 13.0, "mean_absolute_difference_as_percent_of_the_mean_size": 3.6, "mean_absolute_difference_in_changes_between_members_as_percent_of_their_mean_size": 13.5}, "CCSD(T) against ωB97M-V": {"on_each_member's_sign": {"agree": 5, "disagree": 0}, "on_each_pair's_order": {"agree": 9, "disagree": 0, "too_close_to_tell": 1}, "mean_difference": 11.8, "mean_absolute_difference_as_percent_of_the_mean_size": 3.2, "mean_absolute_difference_in_changes_between_members_as_percent_of_their_mean_size": 15.0}}}]}